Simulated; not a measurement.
{"formula": "SrFeF5", "space_group": "P2_1/c", "property": "electric field gradients and quadrupole couplings", "method": {"name": "r²SCAN+U (U = 2.5 eV on Fe)", "program": "dft", "known_error": "In our tests on 74 crystals, none a known magnet or with a U, 83 quadrupole couplings lay typically 10% from the measured ones, but small ones can be far off, and in four salts with nearly degenerate d orbitals Fe's Mössbauer splittings were mostly 1.6 to 3 times too large."}, "notes": ["The gradients are for atoms at rest. Vzz is the tensor's principal value of largest size. A coupling is the size of eQVzz/h, for the isotope's tabulated quadrupole moment Q (Stone, IAEA, INDC(NDS)-0833, 2021). A site's number counts its element's sites in the structure's order.", "The gradients are those of the magnetic state, whose order, uneven filling of the orbitals or slight distortion can give a site a gradient or an asymmetry that the structure's symmetry forbids. Where it makes a site's atoms differ, the largest is given. An NQR line leaves out the hyperfine field of that order, which would split it.", "The remaining notes are on the crystal's structure and ground state.", "A crystal with this formula and space group has been made, but this one began from another, predicted structure, and needn't have the same arrangement of atoms.", "In our tests on five chlorides and bromides, the gap in r²SCAN with a U was up to 1.5 eV too narrow. We have tested no fluoride, whose gap may be several eV too narrow.", "r²SCAN+U can choose the wrong magnetic order, or give one to a crystal that really has none."], "caution": "The crystal's structure or ground state is in some doubt; see the notes after the results.", "structure": {"cell": {"a": 5.674, "b": 10.514, "c": 7.843, "beta": 109.69}, "sites": [["Sr", "4e", 0.0309, 0.0198, 0.2565], ["Fe", "4e", 0.3883, 0.2461, 0.5979], ["F", "4e", 0.1036, 0.1276, 0.5514], ["F", "4e", 0.1483, 0.1159, 0.0083], ["F", "4e", 0.349, 0.2111, 0.337], ["F", "4e", 0.3411, 0.6434, 0.363], ["F", "4e", 0.4046, 0.6039, 0.8191]], "relaxed_in": "r²SCAN+U (U = 2.5 eV on Fe)", "starting_structure": "a guess, made by putting other elements into another crystal's structure, and relaxing or resizing it with learned potentials"}, "values": {"sites": {"Sr": {"Vzz_1e21_V_per_m2": 3.53, "asymmetry": 0.21, "Vzz_axis": "towards a neighbouring F", "isotope": "87Sr", "quadrupole_coupling_size_MHz": 26.1, "highest_NQR_line_MHz": 4.33}, "Fe": {"Vzz_1e21_V_per_m2": 6.8, "asymmetry": 0.11}, "F1": {"Vzz_1e21_V_per_m2": 6.0, "asymmetry": 0.46}, "F2": {"Vzz_1e21_V_per_m2": 6.34, "asymmetry": 0.43}, "F3": {"Vzz_1e21_V_per_m2": 9.94, "asymmetry": 0.31}, "F4": {"Vzz_1e21_V_per_m2": 7.46, "asymmetry": 0.14}, "F5": {"Vzz_1e21_V_per_m2": 7.27, "asymmetry": 0.2}}}, "ground_state": {"method": "r²SCAN+U", "program": "dft", "energy_above_hull_meV_per_atom": 30, "magnetic_order": "antiferromagnetic"}, "notes_on_the_results": {"notes": ["The remaining notes are on the crystal's structure and ground state.", "The crystal lies 30 meV per atom above another structure of this formula, a measured one (COD 1525539) in space group P2_1/c too but with its atoms arranged differently."]}, "run_times": {"this_property": ["r²SCAN+U single point with electric field gradients (28 atoms, 90 k-points, spin-polarised): 87 s on 16 vCPUs (Intel Xeon)."]}}